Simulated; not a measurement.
{"formula": "ZnInGaSe2S2", "space_group": "P1", "property": "Raman spectrum", "method": {"name": "harmonic modes at Γ, from force constants, Born charges and Raman tensors by perturbation theory in r²SCAN, with Placzek's formula for a powder's areas at 532 nm and 300 K, off resonance", "program": "The DFT code, with our own scripts for the modes, their symmetries and their areas", "known_error": "In our tests on 40 insulators, half of 110 measured Raman lines were met within 1.4%, and nine in ten within 7%; the line of largest area was the one that is measured strongest in 8 of 10 crystals (whose spectra we took from memory), and no efficiency was set against a measured one."}, "notes": ["Strongest means of largest area. Widths aren't calculated, and a narrow line may stand taller.", "Stability away from Γ wasn't calculated.", "The remaining notes are on the crystal's structure and ground state.", "The gap in r²SCAN is typically 20 to 30% too narrow, by our tests."], "caution": "Some of these results are doubtful; see the notes after them.", "structure": {"cell": {"a": 5.621, "b": 5.655, "c": 6.658, "alpha": 114.23, "beta": 114.99, "gamma": 89.98}, "sites": [["Zn", "1a", 0, 0, 0], ["In", "1a", 0.5017, 0.485, 0.0029], ["Ga", "1a", 0.7406, 0.2396, 0.5015], ["Se", "1a", 0.105, 0.6188, 0.7211], ["Se", "1a", 0.9079, 0.8836, 0.2812], ["S", "1a", 0.3746, 0.3548, 0.2643], ["S", "1a", 0.6311, 0.1052, 0.7382]], "relaxed_in": "r²SCAN", "starting_structure": "a calculated one from the Open Quantum Materials Database"}, "values": {"lines_allowed_by_symmetry": 18, "strongest_line_cm-1": 166, "strongest_line_percent_of_area": 38, "strongest_line_efficiency_1e-9_per_cm_per_sr": 1400, "total_efficiency_1e-9_per_cm_per_sr": 3600, "lines": [{"frequency_cm-1": 81, "symmetry": "A", "area_percent_of_strongest": 15, "kinetic_energy_and_motion": "Se 40%, In 27%, Zn 15%"}, {"frequency_cm-1": 83, "symmetry": "A", "area_percent_of_strongest": 25, "kinetic_energy_and_motion": "Se 41%, In 24%"}, {"frequency_cm-1": 85, "symmetry": "A", "area_percent_of_strongest": 15, "kinetic_energy_and_motion": "In 40%, Zn 30%, Se 15%"}, {"frequency_cm-1": 166, "symmetry": "A", "area_percent_of_strongest": 100, "kinetic_energy_and_motion": "Se 48%, S 32%"}, {"frequency_cm-1": 196, "symmetry": "A", "area_percent_of_strongest": 34, "kinetic_energy_and_motion": "Se 63%, Zn 20%"}, {"frequency_cm-1": 202, "symmetry": "A", "area_percent_of_strongest": 15, "kinetic_energy_and_motion": "Se 44%, Zn 40%"}, {"frequency_cm-1": 217, "symmetry": "A", "area_percent_of_strongest": 6, "kinetic_energy_and_motion": "Se 64%, In 29%"}, {"frequency_cm-1": 297, "symmetry": "A", "area_percent_of_strongest": 21, "kinetic_energy_and_motion": "S 87%"}, {"frequency_cm-1": 333, "symmetry": "A", "area_percent_of_strongest": 1, "kinetic_energy_and_motion": "S 76%, Ga 22%; stretches Ga–S"}, {"frequency_cm-1": 338, "symmetry": "A", "area_percent_of_strongest": 1, "kinetic_energy_and_motion": "S 88%; stretches Ga–S"}], "other_lines_cm-1": [104, 106, 144, 212, 234, 243, 246, 315], "optical_modes_by_where_symmetry_allows_them": {"Raman and infrared": "18A"}, "mean_electronic_permittivity": 6.03}, "ground_state": {"method": "r²SCAN", "program": "dft", "energy_above_hull_meV_per_atom": 18, "magnetic_order": "none"}, "notes_on_the_results": {"notes": ["Of the 18 lines, 10 are described in full. What is described has about 88% of the area, and takes in the 8 strongest.", "With a least direct gap of only 2.03 eV in r²SCAN, the Raman strengths are rough, and in our test a gap of 1.2 eV gave ZnO the wrong strongest line. They grow fast as a gap narrows, so any error in the gap shows in them, and a laser of 2.33 eV that is near the real gap, or above it, gives other strengths, by resonance.", "Polar modes are given at their transverse frequencies, with only the Raman area that is scattered near those. Their longitudinal and oblique waves scatter at other frequencies, up to 363 cm⁻¹, and are left out of the lines, the total and the shares."]}, "run_times": {"this_property": ["r²SCAN DFPT Γ-point phonons, permittivity and Born charges with their ground state (7 atoms, 100 k-points, 144-point k-mesh for the field's response in a reduced basis): 6.2 min on 16 vCPUs (AMD EPYC).", "r²SCAN DFPT Raman tensors and χ⁽²⁾ with their ground state (7 atoms, 4×4×4 k-mesh, 6×6×6 k-mesh for the field's response in a reduced basis): 15 min on 16 vCPUs (AMD EPYC).", "Together these used 5.6 vCPU-hours."]}}